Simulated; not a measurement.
{"material": "amorphous SiO₂/largely crystalline HfO₂ with an oxide layer of 50% Ce and 50% Gd, at 10.9×10¹⁴ cations/cm²", "family": "thinner and thicker dipole layers between amorphous silica and largely crystalline hafnia", "design": {"dopant": "Ce", "codopant": "Gd", "share": 50, "cations": 12}, "added_cations_1e14_per_cm2": {"Ce": 5.44, "Gd": 5.44}, "method": "Learned potentials made this structure. NEP89 quenched the two films, and PET-MAD relaxed them, and then, with every mass set to 25 u, melted the middle of the stack at 5000 K, held it at 3200 K for 4.5 ps, cooled it to 1400 K in 9 ps and then to 100 K, and relaxed it. r²SCAN in VASP at 420 eV (PAW, Γ point, dipole correction) then relaxed it for up to 12 steps, towards 0.12 eV/Å. Atoms tagged 0 stayed where the potentials put them, and those tagged 2 moved as one body. A threshold shift is the vacuum step of a blank, which is the same stack with a layer of HfO₂, less this stack's. The learned potential is poor for open 4f shells, so it melted Y in place of Gd, and only the DFT relaxation tells the two apart. There Gd is trivalent, with its 4f electrons held in the core, so their levels are left out of the gap. Our DFT code has no PAW file of Eu, Gd or Yb with 4f in the core, so VASP calculated these cells. The undoped ones are our DFT code's. The blank's layer has as many cations as this one. What HSE06 adds to the blank is taken from a blank with eight. No cell was tested for whether bonds still join the silica to the hafnia.", "check_against_measurements": "At this dose the method failed its check. With La, Al and Y, mean shifts from the blank were 0.37 V off, where predicting no shift gives 0.29, though the three came out in the measured order. From the stack with no layer, which wasn't the check's zero, they were 0.20 V off. The measured values were interpolated or scaled from other doses, and the other elements and quantities are unchecked at this one. No measured shift was compared for Ce. Measured with Gd alone, in other stacks: about −0.35 V from a cap of unknown dose, though +0.11 V without the gate's silicon overlayer (Caraveo-Frescas et al., Applied Physics Letters, 2012).", "limits": "There is no silicon channel, gate metal or fixed charge, and the layer was put at the interface by hand. The potentials have no explicit long-range electrostatics. PET-MAD's energies favour large dipoles more than r²SCAN's do, so it probably exaggerates differences between layers. The slab's free faces can set its gap. The melt's height is fixed by an assumed volume for each oxide, which the added thickness mostly repeats.", "note": "This is one small glass. Its step scatters from glass to glass by 0.6 to 1.2 V, depending on the layer, so only the mean of many is a prediction. A state's shares are of its weight inside VASP's PAW spheres, and another division would give other shares.", "zero_of_the_shifts": "The blank only adds HfO₂ to HfO₂, which should shift nothing, yet its vacuum step lies 0.41 ± 0.05 V from that of the stack with no layer, for an unknown cause. So the zero of these shifts is unsure by about that much, and those from the blank were mostly more negative than the measured ones.", "threshold_shift_of_all_cells_V": {"mean": -0.702, "standard_error": 0.07, "cells": 125, "mean_from_the_stack_with_no_layer": -0.285}, "r2SCAN": {"vacuum_step_hafnia_less_silica_eV": -0.826, "slab_gap_eV": 1.15, "highest_filled_state_shares": {"O": 0.9, "Si": 0.0, "Hf": 0.02, "Gd": 0.03, "Ce": 0.05}, "lowest_empty_state_shares": {"O": 0.01, "Si": 0.0, "Hf": 0.0, "Gd": 0.0, "Ce": 0.99}, "threshold_shift_V": -1.097, "largest_force_left_eV_per_angstrom": 0.243, "dopants": {"Ce": {"effective_coordination_number": 4.56, "oxygen_bond_angstrom": 2.231, "share_of_its_oxygens_on_Si": 0.52, "share_of_its_oxygens_on_Hf": 0.44}, "Gd": {"effective_coordination_number": 6.03, "oxygen_bond_angstrom": 2.334, "share_of_its_oxygens_on_Si": 0.28, "share_of_its_oxygens_on_Hf": 0.66}}, "Si_O_Si_bridges": 39, "oxygens_on_one_Si": 18, "O_O_bonds": 0}, "structure_from_the_learned_potentials": {"cell_angstrom": [10.5, 10.5, 31.0], "elements": "O O O O O O Si O Si Si Si O O O O O Si Si Si O O O O O O Si Si Si O O O Si O O O O Si O O O O Si O O O O Si Si O O Si Si O O Si O O O O O Si Si Si Si O O O Si O O O Si O O Hf O O Hf Hf Hf O O O Hf O O O O Hf O O O Hf O O Hf O O O O Hf O Hf O O Hf O O O O O O Hf Hf Hf O Hf Hf O O O Hf Hf O Hf O O O Hf O Hf O O O O O O O O Hf Hf O O Hf O Gd Ce Ce Gd O O O Ce O Gd O Gd O O O O O O O O Gd Ce O O O O O Gd Ce O O Ce", "tags": "010001100100101110101101100111011110100001101111011100001100000110101010222211121121122122122121222111221222211122111111122211121211212121222211111111111111111111111111111111111", "positions_angstrom": [[2.609, 7.785, 8.291], [5.131, 4.785, 12.474], [5.663, 5.964, 8.508], [4.306, 8.141, 6.342], [8.296, 1.01, 6.179], [6.353, 2.488, 12.168], [9.384, 9.99, 12.146], [8.242, 5.737, 7.503], [5.286, 4.387, 8.442], [9.187, 4.4, 11.428], [10.488, 8.053, 6.457], [6.395, 3.799, 7.432], [6.583, 8.852, 16.676], [2.153, 3.563, 5.723], [5.452, 3.823, 9.965], [1.315, 9.826, 9.397], [1.174, 5.926, 11.061], [8.825, 5.439, 6.016], [1.292, 8.245, 9.072], [3.838, 4.085, 7.78], [5.217, 0.76, 10.576], [7.278, 0.652, 18.298], [0.274, 1.742, 6.012], [5.207, 5.86, 20.372], [9.661, 3.604, 12.744], [6.728, 1.001, 6.509], [0.624, 3.317, 6.257], [5.353, 1.139, 12.166], [7.756, 7.09, 9.754], [9.807, 0.269, 10.799], [6.477, 1.127, 8.137], [5.909, 0.087, 9.282], [10.106, 5.771, 11.541], [7.069, 9.631, 9.876], [2.074, 5.914, 12.4], [6.797, 8.0, 7.527], [0.6, 3.498, 9.4], [1.538, 8.068, 5.939], [9.853, 0.628, 8.207], [2.889, 5.972, 6.267], [6.051, 10.086, 6.086], [0.406, 9.214, 14.467], [1.058, 1.968, 9.714], [4.785, 4.361, 5.363], [1.167, 8.728, 17.583], [1.52, 4.67, 10.075], [7.667, 5.792, 15.039], [0.265, 0.555, 9.542], [9.567, 6.902, 5.719], [7.586, 4.632, 11.386], [7.24, 8.275, 10.773], [8.187, 1.473, 17.266], [9.976, 4.324, 5.687], [4.895, 9.647, 8.407], [7.15, 6.618, 8.32], [6.222, 2.207, 5.526], [5.917, 0.076, 13.25], [1.288, 7.4, 10.429], [7.487, 4.775, 5.254], [0.604, 3.731, 7.811], [3.409, 4.463, 6.246], [5.507, 8.925, 7.089], [6.265, 3.812, 5.812], [6.097, 3.975, 11.464], [9.475, 9.107, 15.292], [0.049, 7.833, 8.108], [0.199, 9.349, 12.857], [2.859, 7.511, 6.707], [8.174, 3.107, 17.548], [9.984, 9.557, 6.108], [8.38, 8.713, 11.866], [9.77, 0.587, 6.6], [8.845, 3.527, 23.732], [1.852, 8.778, 23.739], [7.095, 10.192, 24.218], [3.595, 1.132, 25.747], [3.918, 9.68, 16.482], [3.24, 6.384, 20.009], [3.002, 9.624, 18.274], [5.347, 2.279, 25.32], [0.989, 3.21, 17.758], [3.849, 2.378, 21.293], [3.601, 8.823, 25.698], [7.107, 9.141, 18.585], [10.089, 3.15, 15.462], [1.848, 6.056, 23.93], [7.098, 6.382, 25.742], [10.153, 5.954, 18.625], [7.097, 4.942, 24.216], [1.848, 3.528, 23.735], [9.151, 1.272, 21.01], [5.35, 3.525, 23.734], [3.596, 10.191, 24.221], [5.803, 9.233, 20.088], [8.847, 8.776, 23.736], [8.37, 3.0, 21.59], [0.099, 6.382, 25.744], [5.346, 0.804, 23.932], [7.098, 1.133, 25.742], [1.977, 0.856, 17.798], [9.875, 6.025, 20.611], [0.549, 5.564, 16.184], [8.846, 2.279, 25.317], [3.598, 3.574, 25.692], [3.546, 4.842, 22.149], [1.849, 7.527, 25.322], [1.848, 0.806, 23.931], [0.097, 1.134, 25.745], [3.599, 6.38, 25.743], [8.729, 4.306, 20.12], [6.52, 2.184, 21.42], [7.025, 4.708, 22.135], [0.097, 10.193, 24.22], [3.598, 4.942, 24.216], [2.026, 8.806, 21.644], [1.256, 0.04, 14.971], [5.255, 3.916, 21.38], [1.957, 3.578, 21.595], [1.256, 7.032, 20.798], [8.99, 9.361, 19.475], [5.292, 3.537, 19.322], [5.348, 7.528, 25.318], [1.847, 2.279, 25.32], [0.096, 8.824, 25.695], [5.104, 0.592, 21.06], [2.47, 4.536, 19.84], [0.162, 4.642, 21.983], [8.847, 0.803, 23.93], [9.902, 4.275, 17.335], [5.346, 8.776, 23.733], [0.97, 1.768, 16.232], [6.991, 9.979, 22.12], [5.348, 6.054, 23.927], [0.191, 9.791, 22.098], [7.095, 8.825, 25.692], [1.392, 2.152, 20.398], [7.097, 3.576, 25.694], [8.584, 7.413, 21.312], [0.094, 3.575, 25.691], [0.097, 4.943, 24.217], [8.848, 7.528, 25.321], [8.848, 6.055, 23.93], [3.64, 10.178, 22.105], [8.821, 9.445, 21.497], [1.027, 7.747, 14.808], [3.102, 2.523, 18.928], [10.282, 7.566, 16.92], [6.643, 5.052, 18.47], [0.15, 0.641, 19.432], [7.121, 7.07, 18.831], [8.661, 0.463, 13.199], [3.71, 7.655, 21.485], [4.423, 6.912, 12.879], [3.897, 1.51, 12.781], [8.291, 2.496, 14.094], [5.906, 7.764, 11.523], [4.788, 7.486, 16.212], [7.071, 4.311, 14.648], [8.263, 5.714, 16.587], [3.789, 5.836, 14.716], [6.564, 6.959, 14.715], [5.262, 5.267, 16.888], [4.181, 0.562, 19.28], [9.048, 6.102, 14.196], [9.777, 1.04, 17.422], [5.915, 7.612, 21.61], [0.516, 5.433, 14.092], [1.807, 9.72, 19.946], [4.262, 8.489, 14.158], [9.609, 3.692, 10.022], [3.596, 7.574, 18.415], [2.694, 2.418, 15.411], [7.376, 9.579, 14.697], [3.765, 0.421, 14.691], [5.282, 2.029, 15.255], [7.815, 1.079, 15.726], [4.707, 3.909, 14.973]]}, "structure_after_r2SCAN": {"cell_angstrom": [10.5, 10.5, 31.0], "elements": "O O O O O O Si O Si Si Si O O O O O Si Si Si O O O O O O Si Si Si O O O Si O O O O Si O O O O Si O O O O Si Si O O Si Si O O Si O O O O O Si Si Si Si O O O Si O O O Si O O Hf O O Hf Hf Hf O O O Hf O O O O Hf O O O Hf O O Hf O O O O Hf O Hf O O Hf O O O O O O Hf Hf Hf O Hf Hf O O O Hf Hf O Hf O O O Hf O Hf O O O O O O O O Hf Hf O O Hf O Gd Ce Ce Gd O O O Ce O Gd O Gd O O O O O O O O Gd Ce O O O O O Gd Ce O O Ce", "tags": "010001100100101110101101100111011110100001101111011100001100000110101010222211121121122122122121222111221222211122111111122211121211212121222211111111111111111111111111111111111", "positions_angstrom": [[2.609, 7.785, 8.291], [5.003, 4.737, 12.398], [5.663, 5.964, 8.508], [4.306, 8.141, 6.342], [8.296, 1.01, 6.179], [6.281, 2.463, 12.112], [9.366, 9.846, 12.09], [8.242, 5.737, 7.503], [5.286, 4.387, 8.442], [9.099, 4.385, 11.369], [10.488, 8.053, 6.457], [6.395, 3.799, 7.432], [6.47, 8.752, 16.413], [2.153, 3.563, 5.723], [5.417, 3.782, 9.935], [1.346, 9.834, 9.361], [1.093, 5.918, 11.034], [8.825, 5.439, 6.016], [1.293, 8.247, 9.068], [3.838, 4.085, 7.78], [5.074, 0.802, 10.523], [6.969, 0.422, 18.141], [0.274, 1.742, 6.012], [4.908, 5.43, 20.23], [9.571, 3.548, 12.658], [6.728, 1.001, 6.509], [0.624, 3.317, 6.257], [5.205, 1.166, 12.12], [7.726, 7.098, 9.756], [9.78, 0.116, 10.743], [6.477, 1.127, 8.137], [5.865, 0.112, 9.29], [10.018, 5.76, 11.495], [6.99, 9.649, 9.948], [1.969, 5.85, 12.384], [6.797, 8.0, 7.527], [0.537, 3.486, 9.394], [1.538, 8.068, 5.939], [9.853, 0.628, 8.207], [2.889, 5.972, 6.267], [6.051, 10.086, 6.086], [0.28, 8.938, 14.393], [0.981, 1.964, 9.772], [4.785, 4.361, 5.363], [0.716, 8.428, 17.469], [1.451, 4.662, 10.062], [7.461, 5.543, 14.871], [0.256, 0.524, 9.539], [9.567, 6.902, 5.719], [7.501, 4.644, 11.349], [7.143, 8.245, 10.776], [7.872, 1.212, 17.072], [9.976, 4.324, 5.687], [4.895, 9.647, 8.407], [7.15, 6.618, 8.32], [6.222, 2.207, 5.526], [5.808, 0.052, 13.11], [1.258, 7.39, 10.419], [7.487, 4.775, 5.254], [0.604, 3.731, 7.811], [3.409, 4.463, 6.246], [5.507, 8.925, 7.089], [6.265, 3.812, 5.812], [6.029, 3.957, 11.434], [9.315, 8.836, 15.14], [0.049, 7.833, 8.108], [0.158, 9.144, 12.775], [2.859, 7.511, 6.707], [7.86, 2.851, 17.332], [9.984, 9.557, 6.108], [8.287, 8.614, 11.89], [9.77, 0.587, 6.6], [8.515, 2.97, 23.568], [1.522, 8.222, 23.575], [6.765, 9.635, 24.054], [3.265, 0.576, 25.583], [3.709, 9.332, 16.467], [2.926, 5.939, 19.857], [2.599, 9.215, 18.126], [5.017, 1.722, 25.156], [0.731, 2.904, 17.592], [3.51, 1.935, 21.104], [3.271, 8.267, 25.534], [6.734, 8.939, 18.384], [9.87, 2.869, 15.332], [1.518, 5.5, 23.766], [6.768, 5.826, 25.578], [9.668, 5.583, 18.499], [6.767, 4.385, 24.052], [1.518, 2.972, 23.571], [8.765, 0.708, 20.888], [5.02, 2.968, 23.57], [3.266, 9.634, 24.057], [5.456, 8.909, 19.909], [8.517, 8.219, 23.572], [8.017, 2.475, 21.431], [-0.232, 5.826, 25.58], [5.016, 0.248, 23.768], [6.767, 0.577, 25.578], [1.621, 0.469, 17.636], [9.585, 5.52, 20.493], [0.24, 5.338, 16.128], [8.516, 1.723, 25.154], [3.268, 3.017, 25.528], [3.235, 4.345, 21.993], [1.519, 6.971, 25.158], [1.518, 0.249, 23.767], [-0.234, 0.577, 25.581], [3.269, 5.824, 25.579], [8.459, 3.788, 20.0], [6.163, 1.688, 21.199], [6.716, 4.142, 21.973], [-0.233, 9.636, 24.056], [3.268, 4.385, 24.052], [1.662, 8.325, 21.487], [1.142, -0.272, 14.926], [4.939, 3.461, 21.214], [1.64, 3.103, 21.441], [0.92, 6.563, 20.617], [8.575, 8.891, 19.245], [4.981, 3.154, 19.151], [5.018, 6.972, 25.154], [1.517, 1.722, 25.156], [-0.234, 8.268, 25.532], [4.686, 0.181, 20.886], [2.123, 4.118, 19.705], [-0.131, 4.152, 21.861], [8.517, 0.246, 23.766], [9.64, 3.938, 17.17], [5.016, 8.22, 23.569], [0.714, 1.456, 16.091], [6.682, 9.407, 21.985], [5.018, 5.497, 23.764], [-0.163, 9.249, 21.946], [6.765, 8.268, 25.528], [1.045, 1.732, 20.213], [6.767, 3.019, 25.53], [8.261, 6.9, 21.036], [-0.236, 3.019, 25.527], [-0.233, 4.387, 24.053], [8.518, 6.972, 25.157], [8.518, 5.498, 23.766], [3.299, 9.671, 21.943], [8.483, 8.942, 21.313], [0.856, 7.436, 14.662], [2.785, 2.158, 18.698], [9.78, 7.257, 16.844], [6.322, 4.666, 18.313], [-0.202, 0.202, 19.259], [6.293, 6.843, 18.182], [8.667, 0.33, 13.131], [3.336, 7.183, 21.332], [4.312, 6.825, 12.873], [3.829, 1.61, 12.859], [8.132, 2.311, 13.944], [5.818, 7.721, 11.518], [4.756, 7.181, 16.276], [6.823, 4.097, 14.465], [8.007, 5.43, 16.428], [3.645, 5.709, 14.635], [6.381, 6.726, 14.583], [4.949, 4.794, 16.707], [3.776, 0.147, 19.122], [8.86, 5.908, 14.092], [9.468, 0.796, 17.25], [5.522, 7.274, 21.497], [0.385, 5.312, 14.017], [1.465, 9.288, 19.819], [4.318, 8.454, 14.134], [9.519, 3.703, 9.949], [3.192, 7.181, 18.301], [2.463, 2.153, 15.383], [7.191, 9.323, 14.418], [3.693, 0.195, 14.728], [5.028, 1.797, 15.402], [7.539, 0.834, 15.529], [4.44, 3.653, 14.812]]}, "run_times": ["melt and quench of 2 cells with the learned potential PET-MAD, 64 runs (177 atoms): 2,506 to 5,642 s each on 4 vCPUs (AMD EPYC, Intel Xeon).", "r²SCAN relaxation in VASP, 128 runs (177 atoms): 2,319 to 20,330 s each on 16 vCPUs (AMD EPYC, Intel Xeon).", "HSE06 single point in VASP, 4 runs (177 atoms): 1,984 to 5,320 s each on 16 vCPUs (AMD EPYC)."]}